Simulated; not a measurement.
{"formula": "MgMn2Sb4O12", "space_group": "P1", "property": "orbital make-up of the electronic states", "method": {"name": "r²SCAN+U (U = 1.7 eV on Mn), with Löwdin's projections of the states", "program": "our DFT code", "known_error": "In our tests on eleven compounds of Cr to Ni, VASP's U, which acts on other orbitals than our DFT code's, gave the d states 1 to 9 points more of the valence edge, in one made the lowest empty state another band's, and moved the d states' centre up by up to 0.4 eV and the anion's p down by up to 0.6 in the five where those were compared, while another choice of orbitals often changes a share by 10 to 60% of itself."}, "notes": ["Our DFT code projects the states on free atoms' orbitals, made orthogonal by Löwdin's method, and our own script averages over energy, so counts and shares are approximate.", "A shell's centre is the mean energy of the middle 80% of its filled states, over all its element's atoms, and its marks are the means around their 10% and 90% points. Its count includes its share of the bonds, so a formally empty shell has one too.", "What a shell has below the lowest energy that is counted, as in the 2s bands of N, O and F, is left out, so its count can be short.", "Energies are from the valence-band top, and states are counted down to −12 eV, or −17 for Sb 5s. A shell may have gaps between its marks, so its centre is a mean and needn't be a level. Weight in a distant band can pull a mark far out, and the centre too.", "The U lowers the filled states of the shell that it acts on and raises the empty ones, so these figures depend on its size.", "The shares of the highest filled and the lowest empty state are means over any states that are degenerate with them. Those within 0.3 eV can differ, since a flatter band nearby can outweigh that state.", "The rest of the states lies in shells that aren't named, such as most elements' outer s, or in no orbital, as between the atoms. Most metals' empty p shells aren't projected on, so their neighbours' counts and shares take in part of that weight.", "These states are calculated without spin–orbit coupling, which would split Sb 5p.", "The remaining notes are on the crystal's structure and ground state.", "In our tests on oxides, the gap in r²SCAN with a U missed measured ones by 0.5 eV on average, and was about as often too wide as too narrow.", "r²SCAN+U can choose the wrong magnetic order, or give one to a crystal that really has none."], "caution": "The crystal's structure or ground state is in some doubt; see the notes after the results.", "values": {"filled_shells": {"Mn 3d": {"electrons_per_atom": 5.1, "centre_eV": -2.7, "lower_mark_eV": -4.8, "upper_mark_eV": -1.0}, "Sb 5s": {"electrons_per_atom": 1.0, "centre_eV": -8.45, "lower_mark_eV": -10.2, "upper_mark_eV": -1.4}, "Sb 5p": {"electrons_per_atom": 1.2, "centre_eV": -5.7, "lower_mark_eV": -7.0, "upper_mark_eV": -3.1}, "O 2p": {"electrons_per_atom": 5.1, "centre_eV": -3.95, "lower_mark_eV": -7.1, "upper_mark_eV": -1.9}}, "shares_within_0.3_eV_of_the_valence_band_top_percent": {"Mn 3d": 46, "O 2p": 46, "Sb 5s": 2, "Sb 5p": 2, "the rest": 4}, "shares_within_0.3_eV_of_the_conduction_band_bottom_percent": {"Sb 5s": 32, "O 2p": 30, "Sb 5p": 8, "Mn 3d": 2, "the rest": 28}, "shares_of_the_highest_filled_state_percent": {"O 2p": 49, "Mn 3d": 40, "Sb 5s": 5, "Sb 5p": 2, "the rest": 4}, "shares_of_the_lowest_empty_state_percent": {"Sb 5s": 33, "O 2p": 28, "Sb 5p": 6, "Mn 3d": 2, "the rest": 31}}, "structure": {"cell": {"a": 6.367, "b": 6.115, "c": 6.918, "alpha": 71.71, "beta": 77.4, "gamma": 87.8}, "sites": [["Mg", "1a", -0.0069, -0.0212, 0.0218], ["Mn", "1a", 0.0669, 0.4149, 0.4944], ["Mn", "1a", 0.5996, 0.2929, 0.8404], ["Sb", "1a", 0.0235, 0.4808, 0.9946], ["Sb", "1a", 0.3272, 0.8578, 0.6644], ["Sb", "1a", 0.4313, 0.7499, 0.1636], ["Sb", "1a", 0.6779, 0.1714, 0.3521], ["O", "1a", 0.0149, 0.8086, 0.8036], ["O", "1a", -0.0007, 0.1691, 0.2211], ["O", "1a", 0.0621, 0.6417, 0.1903], ["O", "1a", 0.2609, 0.7337, 0.4538], ["O", "1a", 0.3512, 0.1792, 0.462], ["O", "1a", 0.3409, 0.5302, 0.8608], ["O", "1a", 0.3467, 0.9951, 0.9], ["O", "1a", 0.6448, 0.0138, 0.1333], ["O", "1a", 0.6387, 0.8637, 0.5613], ["O", "1a", 0.7033, 0.4518, 0.0978], ["O", "1a", 0.7379, 0.3285, 0.534], ["O", "1a", 0.9775, 0.3071, 0.8151]], "relaxed_in": "r²SCAN+U (U = 1.7 eV on Mn)", "starting_structure": "a calculated one from the Materials Project"}, "ground_state": {"method": "r²SCAN+U", "program": "our DFT code", "energy_above_hull_meV_per_atom": 130, "magnetic_order": "ferrimagnetic"}, "notes_on_the_results": {"notes": ["The remaining notes are on the crystal's structure and ground state.", "The crystal's relaxation moved far from the starting structure.", "Another structure of this formula, one from the Materials Project in space group P1 too but with its atoms arranged differently, lies 12 meV per atom below the crystal.", "Its opposed Mn moments are equal, as in an antiferromagnet, and it counts as ferrimagnetic only because no symmetry relates their sites."]}, "run_times": {"this_property": ["Our DFT code, r²SCAN+U single point with density of states (19 atoms, 80 k-points, 810-point k-mesh for the density of states, spin-polarised): 4.0 min on 16 vCPUs (AMD EPYC)."]}}